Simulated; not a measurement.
{"formula": "HgGa2S4", "space_group": "I-4", "property": "the gap and the moments in a hybrid functional", "method": {"name": "a hybrid functional, starting from the crystal as relaxed in r²SCAN", "program": "dft", "settings": {"hybrid": "PBE0"}, "run_in": "PBE0", "as_run": ["The DFT code calculated the crystal as relaxed in r²SCAN, with no atom moved, in PBE0, which has 25% exact exchange at every range, with the rest of exchange and correlation from PBE."], "in_general": "Bands and any moments are made self-consistent in the hybrid from the ground state's magnetic order, with atoms held and without spin–orbit coupling. The less a crystal screens, the more exact exchange it needs. In our tests against 125 nonmagnetic solids' measured gaps, HSE06 was mostly nearer where PBE0 gave under 5 eV, which averaged 0.5 too wide. PBE0 was nearer above. Beyond 6.5 eV both fell short. The DFT code gives the levels and the moments, and our own scripts find the band edges among them."}, "notes": ["The DFT code calculated the crystal as relaxed in r²SCAN, with no atom moved, in PBE0, which has 25% exact exchange at every range, with the rest of exchange and correlation from PBE."], "values": {"band_gap_by_PBE0_in_eV": 3.32}, "structure": {"cell": {"a": 5.588, "c": 10.26}, "sites": [["Hg", "2a", 0, 0, 0], ["Ga", "2b", 0, 0, 0.5], ["Ga", "2c", 0, 0.5, 0.25], ["S", "8g", 0.2306, 0.2269, 0.6365]], "relaxed_in": "r²SCAN", "starting_structure": "a measured one from the Crystallography Open Database"}, "notes_on_the_results": {"notes": ["Band gap (PBE0): 3.32 eV, direct, at Γ. r²SCAN's own gap is 2.05 eV, and direct."]}, "run_times": {"this_calculation": ["PBE0 single point with band energies (7 atoms, 4×4×4 k-mesh, bands at 1 k-point): 24 s on 16 vCPUs (Intel Xeon)."]}}